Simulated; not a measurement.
{"formula": "La8Co3Pt2", "space_group": "C2/m", "property": "relaxed structure and formation energy", "method": {"name": "r²SCAN", "program": "our DFT code", "known_error": "On alloys and other crystals with few anions or none in our tests, it missed measured formation enthalpies by 0.05 eV per atom and volumes by 1.5% on average. Its competing phases and elements may have used any of our builds. Put on one zero, their energies agreed within 0.13 meV per atom in nine of ten, but about one magnetic run in fifty ended in another state."}, "notes": ["A learned potential took the relaxation's first steps, and DFT finished it. No distortion of lower symmetry was looked for, except any that an order of spins or orbitals brings, so the crystal may be unstable against one.", "The values with spin–orbit coupling rest on a further run, with no atom moved. All the others leave it out. In our tests on six compounds, our DFT code and VASP differed by 0.01 eV per atom on average in the coupling's effect on the formation energy.", "The hull is built from a list of measured and predicted phases of these elements, in the same method. Most of those were relaxed by a learned potential and then loosely by DFT, which in a few left the potential's cell as it was.", "In our tests the cohesive energies of 22 transition metals missed by 0.4 eV per atom on average, and a compound carries its elements' errors in proportion.", "The states at the Fermi level are averaged over about 0.1 eV.", "A label such as La1 counts that element's sites, in the structure's order.", "The formation energy is relative to double hcp La, ferromagnetic fcc Co (lower in r²SCAN than its usual form) and fcc Pt.", "Our list of phases has no other structure of this formula, so none was compared.", "r²SCAN puts the magnetic metals Cr, Fe and Co too low in energy beside many of their compounds, so one that has been made can seem unstable, most of all where that element is among its competing phases. In our tests, the formation energies of CoSb, Co₂P, Zr₂Co, HfCo₂, FeGe, FeSi and Cr₃Si lay about 0.1 to 0.2 eV per atom above measured ones, but those of Pt's alloys with Cr or Fe (CrPt₃, FePt, FePt₃ and Fe₃Pt) lay about as far below."], "values": {"formation_energy_eV_per_atom": -0.327, "energy_above_hull_meV_per_atom": 139, "cohesive_energy_eV_per_atom": 4.71, "band_gap_eV": 0.0, "states_at_fermi_level_per_eV_per_atom": 0.7, "unenhanced_sommerfeld_coefficient_mJ_per_K2_per_mol_of_atoms": 1.66, "density_g_per_cm3": 7.13, "volume_Å3_per_atom": 30.06, "magnetic_order": "none", "formation_energy_with_spin_orbit_eV_per_atom": -0.313, "band_gap_with_spin_orbit_eV": 0.0, "states_at_fermi_level_with_spin_orbit_per_eV_per_atom": 0.7, "dimensions_of_bonding": 3, "is_polar": false, "nearest_neighbours_Å": {"La–Co": 2.67, "La–Pt": 3.01}, "neighbours": {"La1": "3 Co (2 at 2.81 and 1 at 2.82 Å), 1 Pt at 3.06 Å and 10 La at 3.83 to 4.04 Å", "La2": "2 Co at 2.67 Å (93° apart), 1 Pt at 3.02 Å and 10 La at 3.67 to 4.14 Å", "La3": "2 Co at 2.76 and 2.82 Å, 2 Pt at 3.01 Å and 10 La at 3.74 to 4.25 Å", "Co1": "6 La (4 at 2.76 and 2 at 2.82 Å) [octahedron, angles 85 to 95°]", "Co2": "6 La (2 at 2.67, 2 at 2.81 and 2 at 2.82 Å) [octahedron, angles 86 to 94°]", "Pt": "6 La (4 at 3.01, 1 at 3.02 and 1 at 3.06 Å) [trigonal prism]"}, "shortest_distances_of_other_pairs_Å": {"Co–Co": 3.88}, "lowest_mixture_of_other_formulas": [{"formula": "La7Pt3", "space_group": "P6_3mc", "share_of_atoms": 0.513, "formation_energy_eV_per_atom": -0.844, "structure_is_from": "the Materials Project"}, {"formula": "LaCo", "space_group": "P6_3/mmc", "share_of_atoms": 0.444, "formation_energy_eV_per_atom": -0.07, "structure_is_from": "our own calculations"}, {"formula": "La4Co", "space_group": "I4_1/amd", "share_of_atoms": 0.043, "formation_energy_eV_per_atom": -0.05, "structure_is_from": "Alexandria"}], "energy_above_that_mixture_meV_per_atom": 139}, "structure": {"cell": {"a": 14.937, "b": 7.99, "c": 6.884, "beta": 107.93}, "sites": [["La", "4i", 0.1103, 0, 0.414], ["La", "4i", 0.3945, 0, 0.5832], ["La", "8j", 0.1169, 0.2343, 0.9078], ["Co", "2a", 0, 0, 0], ["Co", "4h", 0, 0.2573, 0.5], ["Pt", "4i", 0.2604, 0, 0.8332]], "relaxed_in": "r²SCAN", "before_relaxation": {"source": "a calculated one from the Alexandria database", "space_group": "C2/m", "cell": {"a": 15.023, "b": 7.994, "c": 6.905, "beta": 108.17}, "sites": [["La", "4i", 0.1103, 0, 0.4119], ["La", "4i", 0.3931, 0, 0.5869], ["La", "8j", 0.1161, 0.2372, 0.9056], ["Co", "2a", 0, 0, 0], ["Co", "4h", 0, 0.2564, 0.5], ["Pt", "4i", 0.2583, 0, 0.832]]}}, "notes_on_the_results": {"notes": ["No lower state came from starting with parallel spins."]}, "run_times": {"relaxation_and_ground_state": ["The learned potential PET-OMat, first guess at the structure, which DFT may not use (13 atoms): 11 s on 4 vCPUs (AMD EPYC).", "Our DFT code, r²SCAN single point, 2 runs (13 atoms): 43 s (100 k-points, light settings) and 69 s (30 k-points, spin-polarised) on 4 vCPUs.", "Our DFT code, r²SCAN single point, 3 runs (13 atoms): from 15 s to 25 s (both of those: 100 k-points, spin-polarised, light settings) on 16 vCPUs (AMD EPYC), summing to 60 s.", "Our DFT code, r²SCAN relaxation (13 atoms, 120 k-points, 6 steps): 29 s on 16 vCPUs (AMD EPYC).", "Our DFT code, r²SCAN single point with band energies (13 atoms, 120 k-points, bands at 179 k-points): 27 s on 16 vCPUs (AMD EPYC).", "Our DFT code, r²SCAN single point with density of states (13 atoms, 48 k-points, 384-point k-mesh for the density of states): 24 s on 16 vCPUs (AMD EPYC).", "Our DFT code, r²SCAN+SOC single point with density of states (13 atoms, 48 k-points, 384-point k-mesh for the density of states): 87 s on 16 vCPUs (AMD EPYC).", "Together these used 69 vCPU-minutes."]}}